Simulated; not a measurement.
{"formula": "Ca2Ir4Ge3As", "space_group": "P-4m2", "property": "optical response and colour of a metal", "method": {"name": "r²SCAN", "program": "dft", "known_error": "In our tests on 21 metals, its reflectance near 633 nm missed the measured one by 4 percentage points in the median, but by 19 to 28 in copper, TiN and AuAl₂, and in an earlier test by 38 in VN."}, "notes": ["The spectrum is that of independent particles, without local fields or spin–orbit coupling. The free electrons' damping isn't calculated, but taken as 0.1 eV. The transitions between bands are smeared by 0.1 eV, and their lifetimes, which would smooth peaks and dips, are left out.", "A reflectance is a flat surface's at normal incidence, and the colour is that of its mirror reflection in daylight. They and ε are means over polarisations. The film is free-standing and has that mean ε, and the sunlight is AM1.5G. The sphere is far smaller than the wavelength, and a value for a range is a mean over photon energy.", "The lowest plasmon is taken as the first energy at which ε₁ rises through zero with an ε₂ under 2, or under 5 if that zero is sharp. The strongest peak of energy loss can lie far higher. Over 8 eV ε₁ often grazes zero, so the plasmon can be many eV wide, and another zero could have counted. Its energy hasn't been tested against measurement."], "structure": {"cell": {"a": 4.253, "c": 9.962}, "sites": [["Ca", "2g", 0, 0.5, 0.2512], ["Ir", "1a", 0, 0, 0], ["Ir", "1b", 0.5, 0.5, 0], ["Ir", "2g", 0, 0.5, 0.6241], ["Ge", "1c", 0.5, 0.5, 0.5], ["Ge", "2g", 0, 0.5, 0.8704], ["As", "1d", 0, 0, 0.5]], "relaxed_in": "r²SCAN", "starting_structure": "a calculated one from the Alexandria database"}, "values": {"unscreened_plasma_energy_of_free_electrons_eV": 3.82, "least_unscreened_plasma_energy_over_polarisations_eV": 2.22, "polarisation_of_plasmon_and_onset": "across c", "lowest_plasmon_eV": 18.57, "interband_onset_eV": null, "reflectance_percent": {"450 nm": 46, "550 nm": 56, "633 nm": 59, "650 nm": 59}, "permittivity_at_633_nm": {"ε1": -5.9, "ε2": 18}, "interband_ε2": {"0.5 eV": 70, "0.75 eV": 34, "1 eV": 28, "1.25 eV": 29, "1.5 eV": 30, "2 eV": 17, "3 eV": 9.2, "5 eV": 6.0}, "plasmonic_quality_−ε1/ε2_at_633_nm": 0.33, "colour_CIELAB": {"L*": 79, "a*": 1, "b*": 10, "C*": 10}, "sunlight_absorbed_by_an_opaque_piece_percent": 42, "daylight_through_a_10_nm_film_percent": 31, "width_of_hyperbolic_range_eV": 0.0, "absorption_of_a_small_sphere_in_water_um2_per_um3": {"400 to 700 nm": 21, "700 to 1350 nm": 5.5}, "mean_interband_ε2_from_800_to_2500_nm": 35}, "ground_state": {"method": "r²SCAN", "program": "dft", "energy_above_hull_meV_per_atom": 49, "magnetic_order": "none"}, "notes_on_the_results": {"notes": ["The free electrons' plasma energy is 3.82 eV (4.4 across c and 2.2 along c). The plasmon is given for light polarised across c, where the crystal conducts best. That polarisation's ε₁ first rises through zero at 3.05 eV, but with an ε₂ of 9.5 that is too damped to count as a plasmon. The lowest zero that is sharp, or has little loss, is the plasmon at 18.57 eV.", "Up to 8 eV, the mean ε₂ of the transitions between bands has local peaks of 71 at 0.4 eV and 8.2 at 6.7 eV. For light polarised across c, the ε₂ of the transitions between bands is already over 1 at 0.3 eV, the lowest energy that is looked at, so no onset is given. A clear window, in which it stays under 1 just above the plasmon, is looked for only where the plasmon lies under 5 eV.", "At 633 nm, by axis, ε is −1.6 + 18i across c and −14 + 18i along c. Depending on the polarisation, it reflects 54% across c and 70% along c, a contrast of 17 points by the unrounded values.", "Between 0.5 and 5 eV, a small sphere of it in water absorbs with its most prominent peak at 3.76 eV, where its cross-section for each volume is 44 μm² per μm³ and ε is 0.26 + 5.9i for the polarisation that absorbs most. By 5 eV that cross-section has risen further, to 53. The sphere's plasmon needs ε₁ near −3.5 and a small ε₂.", "From 0.3 eV, the lowest energy that is looked at, to 1.46 eV, ε₁ is negative for one polarisation and positive for another, and that is the widest of several such stretches. But to count as hyperbolic it has to be larger in size than ε₂ in both, and no such range is 0.05 eV wide. Within that stretch it comes nearest at 0.90 eV, where ε is −19 + 28i across c and 23 + 33i along c."]}, "run_times": {"this_property": ["r²SCAN single point with independent-particle optics (10 atoms, 294 k-points, 147-point k-mesh for the optics, 160 bands, k·p interpolation between the k-points): 83 s on 4 vCPUs (AMD EPYC)."]}}